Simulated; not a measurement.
{"formula": "ZnBeSi2N4", "space_group": "I-4", "property": "piezoelectric response", "method": {"name": "r²SCAN, from the Berry phases and stresses of strained cells, the Born charges and the vibrations at Γ, at 0 K", "program": "dft", "known_error": "In our tests of r²SCAN on three crystals like wurtzite, d₃₃ was 2 to 20% from the measured one, and a soft crystal's coefficients, or those whose electrons' and atoms' parts largely cancel, can be much further off."}, "notes": ["The coefficients are the independent ones of one domain, in Voigt's notation, with x along a and y in the plane of a and b. e is for a held strain, and d for a free crystal.", "The remaining notes are on the crystal's structure and ground state.", "The gap in r²SCAN is typically 20 to 30% too narrow, by our tests."], "caution": "Some of these results are doubtful; see the notes after them.", "values": {"largest_longitudinal_e_C_per_m2": 0.19, "largest_longitudinal_d_pC_per_N": 0.5, "largest_shear_d_pC_per_N": 1.0, "size_of_hydrostatic_d_pC_per_N": 0.0, "largest_longitudinal_g_mV_m_per_N": 6.9, "largest_thickness_coupling_k2_percent": 0.1, "largest_shear_thickness_coupling_k2_percent": 0.2, "largest_clamped_film_e31f_C_per_m2": 0.19, "largest_harvesting_figure_GPa": 0.5, "e_C_per_m2": {"e14": 0.09, "e15": 0.17, "e31": 0.09, "e36": 0.09}, "d_pC_per_N": {"d14": 0.4, "d15": 0.8, "d31": 0.5, "d36": 0.5}, "elastic_constants_GPa": {"C11": 351, "C12": 145, "C13": 168, "C33": 365, "C44": 210, "C66": 190, "C16": -1.3}}, "structure": {"cell": {"a": 4.24, "c": 8.256}, "sites": [["Zn", "2a", 0, 0, 0], ["Be", "2c", 0, 0.5, 0.25], ["Si", "2b", 0, 0, 0.5], ["Si", "2d", 0, 0.5, 0.75], ["N", "8g", 0.219, 0.2311, 0.6336]], "relaxed_in": "r²SCAN", "starting_structure": "a calculated one from the Open Quantum Materials Database"}, "ground_state": {"method": "r²SCAN", "program": "dft", "energy_above_hull_meV_per_atom": 51, "magnetic_order": "none"}, "notes_on_the_results": {"notes": ["The longitudinal e is largest in size along (x, y, z) = (−0.22, 0.79, 0.58), at −0.19 C/m². Of that, +0.50 comes from the electrons with the atoms held, and −0.69 from the atoms' shifts.", "A plate's most nearly longitudinal thickness vibration has a coupling k² of up to 0.1%, with the plate's normal along (x, y, z) = (−0.19, 0.84, 0.51). Along it, the static permittivity with the cell held is 9.0, and the stiffness against stretching is 451 GPa. A shear thickness vibration's k² is up to 0.2%, with the normal along (x, y, z) = (−0.23, 0.97, 0.00). Its motion is along (x, y, z) = (0.00, 0.00, 1.00), with an e of 0.19 C/m² in size and a stiffness at zero field of 210 GPa. The static permittivity along that normal is 9.1.", "In a film that its substrate holds in the plane, the transverse coefficient e₃₁,f, which is the charge on its faces for a stretch in the plane, is up to 0.19 C/m² in size, with the film's normal along (x, y, z) = (0.45, 0.89, 0.10). With that normal, e₃₁,f is +0.19 C/m² for a stretch along (x, y, z) = (0.60, −0.38, 0.70), against −0.17 for one across that. Of the +0.19, −0.38 comes from the electrons with the atoms held, and +0.57 from the atoms' shifts, to which the vibration at 734 cm⁻¹ (53% N and 45% Si, by kinetic energy) gives +0.30. The harvesting figure e₃₁,f²/ε is up to 0.5 GPa, with the normal along (x, y, z) = (0.45, 0.89, 0.10), where the film's relative permittivity is 9.1.", "In size, the largest longitudinal d is 0.5 pC/N, along (x, y, z) = (−0.19, 0.79, 0.58). The largest voltage coefficient g of a plate with electrodes on its faces, which is d over the free crystal's permittivity, both along its normal, is 6.9 mV m/N, along (x, y, z) = (−0.19, 0.79, 0.58). The largest shear coefficient of any cut is 1.0 pC/N in size, with the field along c, and the shear in the plane normal to the field. The crystal isn't polar, so an equal pressure on all sides gives no polarisation.", "The electrons' and the atoms' parts largely cancel, so e and the figures that follow from it are rough."]}, "run_times": {"this_property": ["r²SCAN DFPT Γ-point phonons, permittivity and Born charges with their ground state (8 atoms, 128 k-points, further k-points of its own for the field's response): 12 s on 16 vCPUs (AMD EPYC).", "r²SCAN single point with Berry-phase polarisation, 5 runs (8 atoms, 6×6×6 k-mesh): 11 to 22 s each on 4 vCPUs (AMD EPYC), summing to 78 s.", "Together these used 8.4 vCPU-minutes."]}}